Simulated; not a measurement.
{"formula": "SrSe", "space_group": "Fm-3m", "property": "relaxed structure and ground state", "method": {"name": "HSEsol", "program": "dft", "in_general": "The crystal is relaxed with density functional theory in a plane-wave PAW code, using HSEsol, a hybrid of PBEsol with a quarter of exact exchange at short range, with spin. DFT starts from a learned potential's guess (PET-MAD or PET-OMat) where that lies near the starting structure, and from the starting structure too where the guess goes far. A few collinear magnetic orders are tried wherever a moment survives, and the relaxation keeps the starting symmetry unless such an order lowers it. All this is at 0 K, for perfectly ordered crystals, without zero-point energy, spin–orbit coupling, a Hubbard U or long-range dispersion forces. Here r²SCAN relaxes each crystal first and searches its magnetic orders. HSEsol then relaxes it again on a coarser k-mesh, and its energy is corrected to the usual mesh by the change that r²SCAN shows between the two. In HSE06, where we tested it, that leaves an error of about 2 meV per atom in an insulator, and up to 20 in a metal. Where both functionals give a crystal no moments and a gap of over 0.15 eV, and r²SCAN shows that the coarser mesh displaces its structure, that is corrected in the same way.", "caveats": ["HSEsol keeps HSE06's screening length, which HSE06's authors chose partly by its agreement with 13 solids' measured band gaps, and this crystal may have been among them."]}, "structure": {"cell": {"a": 6.204}, "sites": [["Sr", "4a", 0, 0, 0], ["Se", "4b", 0.5, 0.5, 0.5]], "relaxed_in": "HSEsol", "starting_structure": "a measured one from the Crystallography Open Database", "before_relaxation": {"space_group": "Fm-3m", "cell": {"a": 6.23}, "sites": [["Sr", "4a", 0, 0, 0], ["Se", "4b", 0.5, 0.5, 0.5]]}}, "values": {"volume_Å3_per_atom": 29.85, "density_g_per_cm3": 4.63, "formation_energy_eV_per_atom": -2.297, "band_gap_eV": 2.93, "least_direct_gap_eV": 3.58, "magnetic_order": "none"}, "measured": ["Measured at an unlisted temperature: a = 6.230 Å (Wyckoff, Crystal Structures, volume 1, 1963; COD 9008729). The relaxed volume is 1.2% smaller."], "notes_on_the_results": {"notes": ["Relaxed SrSe: space group Fm-3m, 2 atoms in the primitive cell, 29.85 Å³ per atom, 4.63 g/cm³", "Neighbours: Sr has 6 Se at 3.10 Å [SrSe₆ octahedron]. Se has 6 Sr at 3.10 Å.", "Formation energy: −2.297 eV per atom, from fcc Sr (space group Fm-3m, ferromagnetic in the lowest state that our search found in HSEsol, unlike the real metal) and trigonal Se (space group P3_121).", "Magnetism: no moments.", "r²SCAN had relaxed the crystal to 30.89 Å³ per atom.", "Band gap (HSEsol): 2.93 eV, indirect, from Γ to X. The least direct gap is 3.58 eV, at X. On this structure r²SCAN's gap is 2.60 eV, and its least direct gap is 3.19 eV."]}, "run_times": {"this_calculation": ["r²SCAN single point, 4 runs (2 atoms): from 1 s (9×9×9 k-mesh) to 3 s (5×5×5 k-mesh, spin-polarised) on 4 vCPUs, summing to 7 s.", "r²SCAN relaxation (2 atoms, 5×5×5 k-mesh, 3 steps): 3 s on 4 vCPUs (Intel Xeon 6975P-C).", "HSEsol relaxation (2 atoms, 5×5×5 k-mesh, 4 steps): 38 s on 16 vCPUs (Intel Xeon).", "r²SCAN single point with band energies, 2 runs (2 atoms, 6×6×6 k-mesh): 3 s (bands at 46 k-points) and 6 s (bands at 6 k-points) on 4 vCPUs (Intel Xeon).", "HSEsol single point (2 atoms, 6×6×6 k-mesh): 8 s on 16 vCPUs (Intel Xeon).", "Together these used 14 vCPU-minutes."]}}